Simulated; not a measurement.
{"formula": "K2AgIrBr6", "space_group": "R-3", "property": "refractive index and optical absorption", "method": {"name": "r²SCAN+rVV10 by independent particles, moved to HSE06's gap, without excitons, local fields, phonons or spin–orbit coupling", "program": "dft", "known_error": "In our tests on 54 crystals with direct gaps over 1.2 eV, it missed the refractive index measured below the gap by 3% on average, while Abbe numbers were about a quarter too high, and absorption near the edge was often only half the measured."}, "notes": ["If p, d or f levels of Ir form a band edge, spin–orbit coupling mixes them, which can brighten a weak or forbidden transition, though not one that parity forbids.", "The onsets share the error of HSE06's gap. In our tests on nine compounds of Pd, Pt or Ir without moments, none an oxide, fluoride or chloride, HSE06 missed the measured gap by 0.3 eV on average, either way.", "Coordinates of k are in the reciprocal axes of the conventional cell.", "The remaining notes are on the crystal's structure and ground state.", "r²SCAN+rVV10 puts Cu's and Ag's filled d levels too high, so such a compound's gap is typically 1 to 2 eV too narrow, and can close.", "With spin–orbit coupling a gap in r²SCAN+rVV10 is usually too narrow, so it needn't be nearer the real one than the gap without."], "caution": "Some of these results are doubtful; see the notes after them.", "values": {"refractive_index_at_long_wavelengths": 2.18, "electronic_permittivity": 4.74, "refractive_index_at_589_nm": 2.36, "refractive_index_at_589_nm_by_polarisation": {"across c": 2.37, "along c": 2.36}, "birefringence_at_long_wavelengths": 0.013, "birefringence_at_589_nm": 0.004, "abbe_number": null, "onset_of_direct_absorption_at_1_per_μm_eV": 2.45, "onset_above_band_gap_eV": 0.3, "onset_of_direct_absorption_at_10_per_μm_eV": 3.34, "direct_absorption_at_589_nm_per_μm": 0, "efficiency_of_an_ideal_solar_cell_0.5_μm_thick_by_direct_absorption_percent": 11.9}, "structure": {"cell": {"a": 7.544, "c": 17.014}, "sites": [["K", "6c", 0, 0, 0.2466], ["Ag", "3a", 0, 0, 0], ["Ir", "3b", 0, 0, 0.5], ["Br", "18f", 0.0286, 0.4411, 0.2502]], "relaxed_in": "r²SCAN+rVV10", "starting_structure": "a calculated one from the Alexandria database"}, "ground_state": {"method": "r²SCAN+rVV10", "program": "dft", "energy_above_hull_meV_per_atom": 29, "magnetic_order": "none"}, "notes_on_the_results": {"notes": ["Every transition is moved up by 0.93 eV, which makes the least direct gap 2.15 eV, as in HSE06. That is also its band gap.", "The transition across r²SCAN+rVV10's least direct gap, at the zone-boundary point k = (0, 0.5, 1), is forbidden or nearly so: its Kane energy 2|p|²/m is under 0.01 eV. No transition at that point up to 3.0 eV higher has a mean Kane energy of 1 eV.", "Direct absorption that is under 1 per μm, but can still matter in a thick piece, begins at the least direct gap of 2.15 eV.", "The polarisations' onsets lie close together: their spread, from where one reaches 1 per μm to where all do, is 0.01 eV.", "Up to 9 eV, the mean ε₂, smoothed by 0.1 eV, has peaks of 6.7 at 3.8 eV and 3.3 at 7.4 eV.", "The mean index rises by 0.2603 from 656 to 486 nm, for an Abbe number of 5.2, which doesn't count, since the crystal absorbs at or near those wavelengths.", "Sunlight (AM1.5G) offers 11.6 mA/cm² above the band gap of 2.15 eV, of which a film 500 nm thick on a mirror, with no reflection at its front, absorbs 7.1. With only the radiative loss of a perfect absorber with that gap, a film's efficiency would be 11.9%.", "Spin–orbit coupling, which is left out, narrows the least direct gap by 0.10 eV, and may move the onsets by as much. The absorption at 589 nm could then be much stronger."]}, "run_times": {"this_property": ["HSE06 single point (10 atoms, 4×4×4 k-mesh): 60 s on 16 vCPUs (Intel Xeon).", "r²SCAN+rVV10 single point with independent-particle optics (10 atoms, 4×4×4 k-mesh, 104 bands, k·p interpolation between the k-points): 46 s on 4 vCPUs (Intel Xeon).", "r²SCAN+rVV10 single point with independent-particle optics (10 atoms, 4×4×4 k-mesh, 1 k-point for the optics, 21 empty bands): 23 s on 4 vCPUs (Intel Xeon).", "Together these used 21 vCPU-minutes."]}}